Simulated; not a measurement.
{"formula": "AgCuAl2Te4", "space_group": "I-42m", "property": "point defect", "of": {"defect": "Cu on Al's site"}, "method": {"name": "HSE06 supercell at one k-point, with the atoms held where r²SCAN+rVV10 left them after a search in PBEsol, and corrected for its size", "program": "VASP 6.6.1, with our DFT code for the band gap and the permittivities, and pydefect 0.10.1 for the correction"}, "notes": ["Charges from +2 to −4 were calculated, in a supercell of 48 atoms whose images lie 11.4 Å apart. There, at one mean-value k-point, away from Γ, VASP relaxed 18 defect structures with PBEsol, and then, with r²SCAN+rVV10, the best at each charge that the defect held. A relaxation stops, often at its first step in the second functional, once it is predicted to gain under 4 meV more in the first or 8 meV in the second, and that gain is counted. One that runs out of steps may have up to 50 meV left. The size correction (after Kumagai and Oba) uses a static permittivity of 9.5 to 10.0 by axis.", "Where Cu has a partly filled d or f shell, its levels are less sure, since its structures and spins come from semilocal functionals, and a hybrid too can misplace such a shell.", "Each charge's spin was chosen at a k-point that splits degenerate levels, and in PBEsol unless another came close there, so a higher one may be the true one. Only the nearest neighbours are listed, so longer bonds may be left out.", "The remaining notes are on the crystal's structure and ground state.", "r²SCAN+rVV10 puts Cu's and Ag's filled d levels too high, so such a compound's gap is typically 0.6 to 1.1 eV too narrow, and can close.", "With spin–orbit coupling a gap in r²SCAN+rVV10 is usually too narrow, so it needn't be nearer the real one than the gap without."], "caution": "Some of these results are doubtful; see the notes after them.", "values": {"host_band_gap_eV": 1.49, "stable_charges": [0, -1, -2], "transition_levels": [{"charges": "0/-1", "above_valence_band_eV": null, "below_conduction_band_eV": null}, {"charges": "-1/-2", "above_valence_band_eV": 0.58, "below_conduction_band_eV": 0.91}]}, "structure": {"cell": {"a": 6.072, "c": 12.382}, "sites": [["Ag", "2a", 0, 0, 0], ["Cu", "2b", 0, 0, 0.5], ["Al", "4d", 0, 0.5, 0.25], ["Te", "8i", 0.2368, 0.2368, 0.3747]], "relaxed_in": "r²SCAN+rVV10", "starting_structure": "a calculated one from the Alexandria database"}, "ground_state": {"method": "r²SCAN+rVV10", "program": "our DFT code", "energy_above_hull_meV_per_atom": 22, "magnetic_order": "none"}, "notes_on_the_results": {"notes": ["VASP then ran HSE06 on four of the defect's structures and on the perfect cell, with the atoms held. Those are the states that were stable in r²SCAN or might become so, with any other spin that lay lowest in PBEsol but that neither of the two could hold, and the hybrid hasn't tested any other charge. The valence-band top is the perfect cell's highest level, moved by r²SCAN's step from its k-point to the true top, and the gap of 1.5 eV is HSE06's by our DFT code. These values leave out spin–orbit coupling, which narrows the ground state's gap by 0.17 eV.", "A carrier is widely spread in the hybrid. In so small a cell its exchange with itself and the size correction then make its level too deep, so that isn't settled. In our tests such acceptors came out 0.15 to 0.35 eV deeper than measured.", "As the Fermi level rises through the gap, the defect's charge goes from 0 to −1, then −2. (0/−1) isn't settled, and came out 0.12 eV above the valence-band top and 1.37 eV below the conduction-band bottom. (−1/−2) lies 0.58 eV above the valence-band top and 0.91 eV below the conduction-band bottom. No positive state was found to be stable in the gap.", "Counting from the valence-band top, the study from r²SCAN+rVV10's energies, in the same gap, has (0/−1) not settled; (−1/−2) at 0.87 eV. Not all of that study's levels are settled.", "At a charge of −2, it has 4 Te at 2.58 Å, where Al had 4 Te at 2.65 Å. At a charge of −1, with one unpaired electron and 58% of the atoms' spin on one Cu and six Te, it has 4 Te at 2.56 Å, where Al had 4 Te at 2.65 Å. At a charge of 0, with two unpaired electrons, it has 4 Te at 2.55 Å, where Al had 4 Te at 2.65 Å.", "At a charge of 0 a carrier has a wide orbital, which in so small a cell gains up to 0.10 eV too much by exchange with itself, so it may be bound that much less.", "These further numbers aren't settled. Another state at a charge of 0 isn't counted, since a carrier has a wide orbital, which in so small a cell gains too much by exchange with itself. If it is counted, then by HSE06's own states, at 0, −1 and −2, (0/−1) lies 0.13 eV above the valence-band top. The energy of so spread a hole depends on the cell. At its one k-point, the perfect crystal's highest filled level lies 0.26 eV below the valence-band top, and the hole gains up to 0.10 eV by exchange with itself."], "on_the_method": {"known_error": "This sort of defect wasn't checked systematically, but donors' levels deeper than 0.1 eV were 0.3 eV from measured ones on average, and anion vacancies' 0.5 eV."}}, "run_times": {"this_property": ["Our DFT code, r²SCAN single point, 2 runs (8 atoms): 7 s (36 k-points) and 14 s (200 k-points) on 4 vCPUs (AMD EPYC).", "Our DFT code, r²SCAN single point with band energies, 2 runs (8 atoms, 36 k-points): 10 s (bands at 14 k-points) and 15 s (bands at 49 k-points) on 4 vCPUs (AMD EPYC).", "Our DFT code, HSE06 single point with band energies (8 atoms, 75 k-points, bands at 3 k-points): 83 s on 16 vCPUs (AMD EPYC).", "Our DFT code, r²SCAN single point with band energies (8 atoms, 75 k-points, bands at 4 k-points): 8 s on 4 vCPUs (AMD EPYC).", "Our DFT code, r²SCAN DFPT Γ-point phonons, permittivity and Born charges with their ground state (8 atoms, 5×5×5 k-mesh, 9×9×9 k-mesh for the density and further k-points of its own for the field's response): 2.0 min on 16 vCPUs (AMD EPYC).", "pydefect, finite-size charge corrections, 20 runs: 2 to 3 s each on 4 vCPUs (AMD EPYC), summing to 45 s.", "Its runs, timed or not, include those on the perfect crystal, and the semilocal search for the defect's structures."]}}